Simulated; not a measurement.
{"formula": "MnPt9Zn2", "space_group": "P4/mmm", "property": "plasma frequency and Fermi velocity", "method": {"name": "r²SCAN", "program": "The DFT code and BoltzTraP2 26.3.1", "known_error": "In our tests on 28 metals, its plasma frequencies missed the measured ones by 13% in the median and were mostly too high, most of all in the magnets Fe and FeSn, at 1.7 and 2.6 times the measured."}, "notes": ["BoltzTraP2 interpolated the bands from 5066 irreducible k-points. The sums over the Fermi surface are at 300 K, without spin–orbit coupling. The plasma frequency is Drude's, unscreened. All electrons are taken to have one mean free path λ, which isn't calculated. Correlations that make electrons heavier are left out.", "These are the figures of the magnetic order that is given, and can change much with that order.", "The remaining notes are on the crystal's structure and ground state.", "r²SCAN can give a metal moments that are too large, or that the real one lacks, and can choose the wrong order."], "caution": "The crystal's structure or ground state is in some doubt; see the notes after the results.", "structure": {"cell": {"a": 3.903, "c": 11.671}, "sites": [["Mn", "1a", 0, 0, 0], ["Pt", "1c", 0.5, 0.5, 0], ["Pt", "2e", 0, 0.5, 0.5], ["Pt", "2h", 0.5, 0.5, 0.3334], ["Pt", "4i", 0, 0.5, 0.1672], ["Zn", "2g", 0, 0, 0.335]], "relaxed_in": "r²SCAN", "starting_structure": "a calculated one from the Alexandria database"}, "values": {"plasma_frequency_eV": 5.13, "rms_fermi_velocity_1e5_m_per_s": 4.35, "resistivity_times_mean_free_path_1e-16_ohm_m2": 8.97, "lowest_plasma_frequency_eV": 4.58, "highest_plasma_frequency_eV": 5.39, "resistivity_times_mean_free_path_along_best_axis_1e-16_ohm_m2": 8.23, "resistivity_times_mean_free_path_along_worst_axis_1e-16_ohm_m2": 10.9, "spin_polarisation_of_current_percent": -5}, "ground_state": {"method": "r²SCAN", "program": "dft", "energy_above_hull_meV_per_atom": 0, "magnetic_order": "ferromagnetic", "kind_of_order_is_decided_in_this_method": false}, "notes_on_the_results": {"notes": ["The plasma frequency is 5.39 eV in the ab plane and 4.58 along c, with a root mean square of 5.13.", "The resistivity times λ is 8.23 × 10⁻¹⁶ Ω m² in the ab plane and 10.9 along c, with a harmonic mean of 8.97.", "The mean plasma frequency is 3.54 eV for the majority spin and 3.72 eV for the minority spin, which add in squares. In these sums the two spins have 0.42 and 0.37 states per eV and atom, with root-mean-square velocities of 4.13 and 4.59 × 10⁵ m/s. With one relaxation time, the current's spin polarisation is 5%, in favour of the minority spin.", "The remaining notes are on the crystal's structure and ground state.", "The magnetic order is undecided, since the lowest states are too close to rank with confidence."]}, "run_times": {"this_property": ["r²SCAN single point with band energies, 28 runs (12 atoms, 648 k-points, spin-polarised): from 22 s (bands at 56 k-points) to 55 s (bands at 320 k-points) on 16 vCPUs (AMD EPYC), summing to 19 min.", "BoltzTraP2, band interpolation and Boltzmann transport, 5 runs (12 atoms): from 9 s (23 bands, 56 irreducible k-points) to 49 s (23 bands, 1,836 irreducible k-points) on 4 vCPUs (AMD EPYC), summing to 1.8 min.", "BoltzTraP2, band interpolation and Boltzmann transport (12 atoms, 23 bands, 5,066 irreducible k-points): 3.2 min on 32 vCPUs (AMD EPYC).", "Together these used 6.8 vCPU-hours."]}}